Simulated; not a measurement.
{"material": "Si₀.₁₅₆₂₅Ge₀.₈₄₃₇₅/Si₀.₈₁₂₅Ge₀.₀₆₂₅Sn₀.₁₂₅ on Si(110)", "family": "junctions of silicon, germanium and tin", "design": {"substrate": "Si", "face": "110", "first": "Si0.15625Ge0.84375", "second": "Si0.8125Ge0.0625Sn0.125"}, "junction": "Si₀.₁₅₆₂₅Ge₀.₈₄₃₇₅/Si₀.₈₁₂₅Ge₀.₀₆₂₅Sn₀.₁₂₅ on Si(110)", "substrate": "Si", "face": "110", "method": "VASP. Each layer is strained to the substrate's lattice and relaxed in r²SCAN+rVV10. Its band edges are HSE06's, plus the shift that spin–orbit coupling gives the valence edge in r²SCAN. A superlattice of the two, relaxed in r²SCAN, lines them up. An alloy's conduction edge is the centre of its lowest unfolded valley. Its valence edge comes from the centre of its cell's three top levels, split again by the standard three-band formula, with its parents' calculated splitting under this strain and the cell's own strength of spin–orbit coupling.", "check_against_measurements": {"summary": "Against 19 measured junctions on (001), the barrier for holes missed by 0.10 eV on average, which passed narrowly. Most were measured by only one laboratory each, 17 have pure silicon as one side, and only three differ in tin, by up to 10%. The four barriers for electrons all join silicon to alloys with at most 35% germanium, so those in germanium-rich or tin alloys are unchecked, as are junctions of germanium with its tin alloys, the (110) face and the gaps.", "properties": {"barrier for holes": {"bar": "met", "least_change_taken_as_resolved": "0.2 eV"}, "barrier for electrons": {"bar": "missed, with only four measured junctions against the six needed, though those were 0.05 eV off on average", "least_change_taken_as_resolved": "0.2 eV"}}}, "limits": "The atoms are at rest and the interfaces abrupt. Each layer is taken as coherent and uniform, whether or not it could be grown so. This method's gaps are mostly too small, by up to about 0.3 eV in cubic III–V compounds, 0.5 in cubic II–VI ones and 0.9 in ZnO, so it can close a narrow gap that is really open. Against the centre of the top levels in cells of 256 atoms, in r²SCAN without spin–orbit coupling, an alloy's valence edge was mostly within 0.04 eV, but up to 0.12 too low in alloys of very unlike anions, whose highest, partly localised level lay up to 0.18 above it. The small cell also mixes the valleys, so the conduction edge can lie 0.3 eV above the cell's lowest level, and is then uncertain by about 0.1.", "definition": "A barrier is the step in energy that a carrier meets in passing from the first layer into the second, as the mean of the superlattice's two interfaces. For electrons it is the second layer's conduction edge less the first's, and for holes the first layer's valence edge less the second's.", "barriers_eV": {"HSE06": {"electrons": -0.35, "holes": 0.286}, "HSE06 with spin–orbit coupling": {"electrons": -0.35, "holes": 0.295}}, "alignment_as_calculated": "of type II, with electrons in the second layer and holes in the first, whose edges lie 0.01 eV apart (within the method's error of touching)", "first_layer": {"material": "Si0.15625Ge0.84375", "cell": "one special quasirandom structure of 32 atoms", "unstrained_a_by_Vegards_law_A": 5.616, "mean_strain_in_plane_percent": -3.28, "strain_along_growth_axis_percent": 1.62, "mean_tensile_stress_in_plane_GPa": -6.4, "mean_bond_lengths_A": {"Ge–Ge": 2.405, "Si–Ge": 2.364, "Si–Si": 2.349}, "band_gap_eV": {"HSE06": 0.417, "HSE06 with spin–orbit coupling": 0.362}, "HSE06_valleys_above_conduction_edge_eV": {"X": [0.56, 0.58, 0.0], "Δ": [0.45, 0.45, 0.03], "L": [0.89, 0.91, 0.25, 0.26], "Γ": [1.1]}, "splitting_of_top_two_valence_bands_from_its_parents_under_this_strain_eV": 0.136, "small_cells_own_highest_level_above_the_valence_edge_eV": 0.005, "structure_before_relaxing": {"cell_A": [[7.682, 0.0, 0.0], [0.0, 10.864, 0.0], [0.0, 0.0, 8.103]], "symbols": ["Si", "Ge", "Ge", "Ge", "Ge", "Ge", "Si", "Si", "Si", "Ge", "Ge", "Ge", "Ge", "Ge", "Ge", "Ge", "Ge", "Ge", "Ge", "Ge", "Ge", "Ge", "Ge", "Ge", "Si", "Ge", "Ge", "Ge", "Ge", "Ge", "Ge", "Ge"], "positions_A": [[0.0, 0.0, 1.013], [0.0, 1.358, 3.038], [1.92, 2.716, 3.038], [1.92, 4.074, 1.013], [0.0, 0.0, 5.064], [0.0, 1.358, 7.09], [1.92, 2.716, 7.09], [1.92, 4.074, 5.064], [0.0, 5.432, 1.013], [0.0, 6.79, 3.038], [1.92, 8.148, 3.038], [1.92, 9.506, 1.013], [0.0, 5.432, 5.064], [0.0, 6.79, 7.09], [1.92, 8.148, 7.09], [1.92, 9.506, 5.064], [3.841, 0.0, 1.013], [3.841, 1.358, 3.038], [5.762, 2.716, 3.038], [5.762, 4.074, 1.013], [3.841, 0.0, 5.064], [3.841, 1.358, 7.09], [5.762, 2.716, 7.09], [5.762, 4.074, 5.064], [3.841, 5.432, 1.013], [3.841, 6.79, 3.038], [5.762, 8.148, 3.038], [5.762, 9.506, 1.013], [3.841, 5.432, 5.064], [3.841, 6.79, 7.09], [5.762, 8.148, 7.09], [5.762, 9.506, 5.064]]}, "structure_after_relaxing": {"cell_A": [[7.682, 0.0, 0.0], [0.0, 10.864, 0.0], [0.0, 0.0, 8.071]], "symbols": ["Si", "Ge", "Ge", "Ge", "Ge", "Ge", "Si", "Si", "Si", "Ge", "Ge", "Ge", "Ge", "Ge", "Ge", "Ge", "Ge", "Ge", "Ge", "Ge", "Ge", "Ge", "Ge", "Ge", "Si", "Ge", "Ge", "Ge", "Ge", "Ge", "Ge", "Ge"], "positions_A": [[0.009, 0.031, 1.005], [0.007, 1.328, 2.999], [1.916, 2.768, 3.044], [1.921, 4.071, 0.98], [0.003, 0.026, 5.047], [0.03, 1.348, 7.089], [1.914, 2.76, 7.046], [1.915, 4.032, 5.071], [0.007, 5.441, 1.006], [0.008, 6.735, 3.002], [1.917, 8.162, 3.015], [1.896, 9.509, 1.009], [0.029, 5.429, 5.05], [0.003, 6.742, 7.089], [1.917, 8.162, 7.075], [1.919, 9.473, 5.044], [3.833, 0.036, 1.004], [3.835, 1.352, 3.028], [5.767, 2.742, 3.015], [5.761, 4.099, 1.008], [3.838, 0.024, 5.048], [3.811, 1.373, 7.06], [5.767, 2.742, 7.074], [5.766, 4.049, 5.045], [3.834, 5.442, 1.006], [3.833, 6.74, 2.999], [5.765, 8.154, 3.017], [5.787, 9.518, 1.006], [3.811, 5.425, 5.05], [3.838, 6.748, 7.092], [5.765, 8.158, 7.072], [5.763, 9.477, 5.047]]}}, "second_layer": {"material": "Si0.8125Ge0.0625Sn0.125", "cell": "one special quasirandom structure of 32 atoms", "unstrained_a_by_Vegards_law_A": 5.583, "mean_strain_in_plane_percent": -2.7, "strain_along_growth_axis_percent": 1.48, "mean_tensile_stress_in_plane_GPa": -5.3, "mean_bond_lengths_A": {"Ge–Sn": 2.526, "Si–Ge": 2.39, "Si–Si": 2.342, "Si–Sn": 2.513, "Sn–Sn": 2.659}, "band_gap_eV": {"HSE06": 0.353, "HSE06 with spin–orbit coupling": 0.308}, "HSE06_valleys_above_conduction_edge_eV": {"X": [0.47, 0.48, 0.0], "Δ": [0.43, 0.42, 0.04], "L": [1.49, 1.45, 0.97, 0.95], "Γ": [1.97]}, "splitting_of_top_two_valence_bands_from_its_parents_under_this_strain_eV": 0.13, "small_cells_own_highest_level_above_the_valence_edge_eV": 0.098, "structure_before_relaxing": {"cell_A": [[7.682, 0.0, 0.0], [0.0, 10.864, 0.0], [0.0, 0.0, 8.027]], "symbols": ["Si", "Si", "Si", "Si", "Si", "Ge", "Sn", "Si", "Si", "Si", "Si", "Si", "Si", "Si", "Ge", "Si", "Si", "Si", "Si", "Si", "Si", "Sn", "Si", "Sn", "Si", "Si", "Si", "Si", "Si", "Si", "Si", "Sn"], "positions_A": [[0.0, 0.0, 1.003], [0.0, 1.358, 3.01], [1.92, 2.716, 3.01], [1.92, 4.074, 1.003], [0.0, 0.0, 5.017], [0.0, 1.358, 7.023], [1.92, 2.716, 7.023], [1.92, 4.074, 5.017], [0.0, 5.432, 1.003], [0.0, 6.79, 3.01], [1.92, 8.148, 3.01], [1.92, 9.506, 1.003], [0.0, 5.432, 5.017], [0.0, 6.79, 7.023], [1.92, 8.148, 7.023], [1.92, 9.506, 5.017], [3.841, 0.0, 1.003], [3.841, 1.358, 3.01], [5.762, 2.716, 3.01], [5.762, 4.074, 1.003], [3.841, 0.0, 5.017], [3.841, 1.358, 7.023], [5.762, 2.716, 7.023], [5.762, 4.074, 5.017], [3.841, 5.432, 1.003], [3.841, 6.79, 3.01], [5.762, 8.148, 3.01], [5.762, 9.506, 1.003], [3.841, 5.432, 5.017], [3.841, 6.79, 7.023], [5.762, 8.148, 7.023], [5.762, 9.506, 5.017]]}, "structure_after_relaxing": {"cell_A": [[7.682, 0.0, 0.0], [0.0, 10.864, 0.0], [0.0, 0.0, 8.012]], "symbols": ["Si", "Si", "Si", "Si", "Si", "Ge", "Sn", "Si", "Si", "Si", "Si", "Si", "Si", "Si", "Ge", "Si", "Si", "Si", "Si", "Si", "Si", "Sn", "Si", "Sn", "Si", "Si", "Si", "Si", "Si", "Si", "Si", "Sn"], "positions_A": [[0.011, -0.055, 1.056], [0.03, 1.349, 2.972], [1.916, 2.76, 2.977], [1.915, 4.18, 1.139], [0.082, 0.077, 4.968], [-0.038, 1.24, 7.057], [1.848, 2.92, 7.002], [1.912, 4.212, 4.844], [0.007, 5.467, 1.044], [0.008, 6.795, 2.972], [1.898, 8.151, 2.989], [1.902, 9.46, 1.054], [0.075, 5.594, 4.974], [0.016, 6.761, 7.049], [1.92, 8.2, 7.025], [1.894, 9.49, 4.953], [3.83, -0.135, 1.147], [3.808, 1.354, 2.955], [5.763, 2.634, 2.885], [5.782, 4.083, 1.034], [3.739, 0.002, 4.853], [3.893, 1.221, 7.045], [5.856, 2.73, 7.148], [5.775, 4.051, 4.995], [3.845, 5.448, 1.029], [3.826, 6.804, 2.969], [5.773, 8.047, 2.881], [5.777, 9.44, 1.041], [3.769, 5.577, 4.982], [3.823, 6.757, 7.047], [5.758, 8.065, 7.136], [5.771, 9.418, 4.977]]}}, "superlattice_before_relaxing": {"cell_A": [[7.682, 0.0, 0.0], [0.0, 10.864, 0.0], [0.0, 0.0, 32.167]], "symbols": ["Si", "Ge", "Ge", "Ge", "Ge", "Ge", "Si", "Si", "Si", "Ge", "Ge", "Ge", "Ge", "Ge", "Ge", "Ge", "Ge", "Ge", "Ge", "Ge", "Ge", "Ge", "Ge", "Ge", "Si", "Ge", "Ge", "Ge", "Ge", "Ge", "Ge", "Ge", "Si", "Ge", "Ge", "Ge", "Ge", "Ge", "Si", "Si", "Si", "Ge", "Ge", "Ge", "Ge", "Ge", "Ge", "Ge", "Ge", "Ge", "Ge", "Ge", "Ge", "Ge", "Ge", "Ge", "Si", "Ge", "Ge", "Ge", "Ge", "Ge", "Ge", "Ge", "Si", "Si", "Si", "Si", "Si", "Ge", "Sn", "Si", "Si", "Si", "Si", "Si", "Si", "Si", "Ge", "Si", "Si", "Si", "Si", "Si", "Si", "Sn", "Si", "Sn", "Si", "Si", "Si", "Si", "Si", "Si", "Si", "Sn", "Si", "Si", "Si", "Si", "Si", "Ge", "Sn", "Si", "Si", "Si", "Si", "Si", "Si", "Si", "Ge", "Si", "Si", "Si", "Si", "Si", "Si", "Sn", "Si", "Sn", "Si", "Si", "Si", "Si", "Si", "Si", "Si", "Sn"], "positions_A": [[0.009, 0.031, 1.005], [0.007, 1.328, 2.999], [1.916, 2.768, 3.044], [1.921, 4.071, 0.98], [0.003, 0.026, 5.047], [0.03, 1.348, 7.089], [1.914, 2.76, 7.046], [1.915, 4.032, 5.071], [0.007, 5.441, 1.006], [0.008, 6.735, 3.002], [1.917, 8.162, 3.015], [1.896, 9.509, 1.009], [0.029, 5.429, 5.05], [0.003, 6.742, 7.089], [1.917, 8.162, 7.075], [1.919, 9.473, 5.044], [3.833, 0.036, 1.004], [3.835, 1.352, 3.028], [5.767, 2.742, 3.015], [5.761, 4.099, 1.008], [3.838, 0.024, 5.048], [3.811, 1.373, 7.06], [5.767, 2.742, 7.074], [5.766, 4.049, 5.045], [3.834, 5.442, 1.006], [3.833, 6.74, 2.999], [5.765, 8.154, 3.017], [5.787, 9.518, 1.006], [3.811, 5.425, 5.05], [3.838, 6.748, 7.092], [5.765, 8.158, 7.072], [5.763, 9.477, 5.047], [0.009, 0.031, 9.076], [0.007, 1.328, 11.071], [1.916, 2.768, 11.115], [1.921, 4.071, 9.051], [0.003, 0.026, 13.119], [0.03, 1.348, 15.16], [1.914, 2.76, 15.117], [1.915, 4.032, 13.142], [0.007, 5.441, 9.077], [0.008, 6.735, 11.073], [1.917, 8.162, 11.086], [1.896, 9.509, 9.08], [0.029, 5.429, 13.121], [0.003, 6.742, 15.16], [1.917, 8.162, 15.146], [1.919, 9.473, 13.116], [3.833, 0.036, 9.076], [3.835, 1.352, 11.099], [5.767, 2.742, 11.086], [5.761, 4.099, 9.08], [3.838, 0.024, 13.119], [3.811, 1.373, 15.131], [5.767, 2.742, 15.145], [5.766, 4.049, 13.116], [3.834, 5.442, 9.077], [3.833, 6.74, 11.071], [5.765, 8.154, 11.088], [5.787, 9.518, 9.077], [3.811, 5.425, 13.121], [3.838, 6.748, 15.163], [5.765, 8.158, 15.143], [5.763, 9.477, 13.118], [0.011, 10.809, 17.199], [0.03, 1.349, 19.114], [1.916, 2.76, 19.119], [1.915, 4.18, 17.282], [0.082, 0.077, 21.11], [7.644, 1.24, 23.199], [1.848, 2.92, 23.144], [1.912, 4.212, 20.987], [0.007, 5.467, 17.187], [0.008, 6.795, 19.115], [1.898, 8.151, 19.132], [1.902, 9.46, 17.196], [0.075, 5.594, 21.116], [0.016, 6.761, 23.192], [1.92, 8.2, 23.168], [1.894, 9.49, 21.095], [3.83, 10.729, 17.29], [3.808, 1.354, 19.098], [5.763, 2.634, 19.028], [5.782, 4.083, 17.177], [3.739, 0.002, 20.995], [3.893, 1.221, 23.188], [5.856, 2.73, 23.291], [5.775, 4.051, 21.138], [3.845, 5.448, 17.171], [3.826, 6.804, 19.111], [5.773, 8.047, 19.024], [5.777, 9.44, 17.183], [3.769, 5.577, 21.124], [3.823, 6.757, 23.19], [5.758, 8.065, 23.278], [5.771, 9.418, 21.12], [0.011, 10.809, 25.211], [0.03, 1.349, 27.126], [1.916, 2.76, 27.132], [1.915, 4.18, 25.294], [0.082, 0.077, 29.123], [7.644, 1.24, 31.212], [1.848, 2.92, 31.157], [1.912, 4.212, 28.999], [0.007, 5.467, 25.199], [0.008, 6.795, 27.127], [1.898, 8.151, 27.144], [1.902, 9.46, 25.209], [0.075, 5.594, 29.129], [0.016, 6.761, 31.204], [1.92, 8.2, 31.18], [1.894, 9.49, 29.108], [3.83, 10.729, 25.302], [3.808, 1.354, 27.11], [5.763, 2.634, 27.04], [5.782, 4.083, 25.189], [3.739, 0.002, 29.008], [3.893, 1.221, 31.2], [5.856, 2.73, 31.303], [5.775, 4.051, 29.15], [3.845, 5.448, 25.184], [3.826, 6.804, 27.124], [5.773, 8.047, 27.036], [5.777, 9.44, 25.196], [3.769, 5.577, 29.137], [3.823, 6.757, 31.202], [5.758, 8.065, 31.29], [5.771, 9.418, 29.132]]}, "superlattice_after_relaxing": {"cell_A": [[7.682, 0.0, 0.0], [0.0, 10.864, 0.0], [0.0, 0.0, 32.167]], "symbols": ["Si", "Ge", "Ge", "Ge", "Ge", "Ge", "Si", "Si", "Si", "Ge", "Ge", "Ge", "Ge", "Ge", "Ge", "Ge", "Ge", "Ge", "Ge", "Ge", "Ge", "Ge", "Ge", "Ge", "Si", "Ge", "Ge", "Ge", "Ge", "Ge", "Ge", "Ge", "Si", "Ge", "Ge", "Ge", "Ge", "Ge", "Si", "Si", "Si", "Ge", "Ge", "Ge", "Ge", "Ge", "Ge", "Ge", "Ge", "Ge", "Ge", "Ge", "Ge", "Ge", "Ge", "Ge", "Si", "Ge", "Ge", "Ge", "Ge", "Ge", "Ge", "Ge", "Si", "Si", "Si", "Si", "Si", "Ge", "Sn", "Si", "Si", "Si", "Si", "Si", "Si", "Si", "Ge", "Si", "Si", "Si", "Si", "Si", "Si", "Sn", "Si", "Sn", "Si", "Si", "Si", "Si", "Si", "Si", "Si", "Sn", "Si", "Si", "Si", "Si", "Si", "Ge", "Sn", "Si", "Si", "Si", "Si", "Si", "Si", "Si", "Ge", "Si", "Si", "Si", "Si", "Si", "Si", "Sn", "Si", "Sn", "Si", "Si", "Si", "Si", "Si", "Si", "Si", "Sn"], "positions_A": [[-0.004, -0.032, 1.001], [-0.005, 1.312, 2.983], [1.915, 2.745, 3.105], [1.917, 4.216, 1.183], [0.011, 0.037, 5.065], [0.038, 1.342, 7.126], [1.917, 2.756, 7.117], [1.922, 3.999, 5.135], [-0.003, 5.529, 0.999], [-0.017, 6.724, 3.059], [1.909, 8.117, 3.041], [1.877, 9.443, 1.021], [0.034, 5.392, 5.087], [0.006, 6.732, 7.118], [1.918, 8.16, 7.099], [1.924, 9.47, 5.057], [3.848, -0.104, 1.128], [3.851, 1.339, 3.059], [5.772, 2.758, 3.017], [5.788, 4.109, 0.991], [3.834, 0.042, 5.103], [3.806, 1.366, 7.126], [5.767, 2.729, 7.118], [5.764, 4.024, 5.079], [3.861, 5.496, 0.966], [3.864, 6.741, 3.01], [5.777, 8.157, 3.121], [5.809, 9.394, 1.048], [3.811, 5.405, 5.061], [3.838, 6.739, 7.109], [5.767, 8.152, 7.114], [5.762, 9.505, 5.115], [0.011, 0.022, 9.116], [0.01, 1.322, 11.114], [1.914, 2.771, 11.165], [1.921, 4.076, 9.106], [0.0, 0.023, 13.17], [0.022, 1.346, 15.218], [1.919, 2.749, 15.15], [1.916, 4.034, 13.189], [0.007, 5.442, 9.119], [0.008, 6.726, 11.122], [1.915, 8.158, 11.141], [1.894, 9.493, 9.123], [0.026, 5.433, 13.183], [-0.01, 6.743, 15.233], [1.918, 8.162, 15.235], [1.918, 9.461, 13.183], [3.832, 0.022, 9.133], [3.832, 1.349, 11.151], [5.768, 2.74, 11.132], [5.762, 4.097, 9.12], [3.838, 0.017, 13.168], [3.812, 1.344, 15.196], [5.756, 2.754, 15.21], [5.763, 4.043, 13.167], [3.835, 5.445, 9.111], [3.833, 6.737, 11.113], [5.767, 8.146, 11.129], [5.79, 9.507, 9.122], [3.813, 5.431, 13.174], [3.846, 6.74, 15.235], [5.759, 8.188, 15.198], [5.762, 9.468, 13.152], [0.022, 10.865, 17.201], [0.038, 1.363, 19.126], [1.912, 2.776, 19.065], [1.919, 4.044, 17.101], [0.076, 0.068, 21.094], [7.642, 1.251, 23.165], [1.85, 2.929, 23.067], [1.903, 4.253, 20.916], [0.015, 5.378, 17.192], [0.023, 6.805, 19.051], [1.903, 8.185, 19.103], [1.919, 9.522, 17.186], [0.067, 5.634, 21.074], [0.013, 6.771, 23.159], [1.92, 8.202, 23.142], [1.889, 9.488, 21.077], [3.812, 10.87, 17.165], [3.792, 1.368, 19.068], [5.759, 2.621, 19.023], [5.754, 4.074, 17.191], [3.744, -0.022, 20.935], [3.896, 1.226, 23.116], [5.855, 2.741, 23.247], [5.776, 4.077, 21.102], [3.816, 5.391, 17.212], [3.805, 6.81, 19.092], [5.761, 8.052, 18.913], [5.756, 9.56, 17.142], [3.768, 5.6, 21.106], [3.823, 6.766, 23.168], [5.757, 8.072, 23.237], [5.777, 9.388, 21.051], [0.011, 10.818, 25.173], [0.029, 1.356, 27.083], [1.917, 2.761, 27.085], [1.915, 4.175, 25.238], [0.088, 0.082, 29.072], [7.661, 1.242, 31.159], [1.843, 2.946, 31.145], [1.909, 4.21, 28.959], [0.006, 5.464, 25.153], [0.007, 6.803, 27.072], [1.9, 8.153, 27.089], [1.904, 9.473, 25.167], [0.077, 5.593, 29.066], [0.029, 6.761, 31.133], [1.921, 8.198, 31.094], [1.894, 9.496, 29.042], [3.829, 10.745, 25.244], [3.81, 1.357, 27.06], [5.763, 2.637, 26.996], [5.779, 4.085, 25.148], [3.738, 0.004, 28.958], [3.886, 1.248, 31.139], [5.869, 2.713, 31.245], [5.78, 4.053, 29.105], [3.843, 5.448, 25.148], [3.828, 6.807, 27.08], [5.772, 8.058, 26.994], [5.775, 9.454, 25.151], [3.769, 5.569, 29.084], [3.818, 6.763, 31.133], [5.765, 8.035, 31.241], [5.775, 9.426, 29.101]]}, "run_times": ["r²SCAN+rVV10 relaxation of a strained layer in VASP, 2 runs (32 atoms): 1,540 to 1,906 s each on 16 vCPUs (AMD EPYC, Intel Xeon).", "r²SCAN and HSE06 levels of a strained layer in VASP, 2 runs (32 atoms): 1,262 to 2,701 s each on 16 vCPUs (AMD EPYC).", "r²SCAN levels of a strained layer, without and with spin–orbit coupling, in VASP, 2 runs (32 atoms): 544 to 576 s each on 16 vCPUs (AMD EPYC, Intel Xeon).", "r²SCAN relaxation of the superlattice in VASP (128 atoms): 900 s on 60 vCPUs (AMD EPYC)."]}